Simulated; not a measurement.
{"formula": "BaRhIrAs2", "space_group": "I-4m2", "property": "Mössbauer parameters", "of": {"nucleus": "193Ir"}, "method": {"name": "r²SCAN", "program": "dft", "known_error": "These runs use's own PAW data, which differ from the ground state's."}, "notes": ["Spin–orbit coupling is left out, which can move the gradients at and beside Ir. In our tests it moved some heavy elements' by next to nothing, and Bi's in Bi₂Se₃ by over half."], "structure": {"cell": {"a": 4.055, "c": 13.035}, "sites": [["Ba", "2a", 0, 0, 0], ["Rh", "2c", 0, 0.5, 0.25], ["Ir", "2d", 0, 0.5, 0.75], ["As", "4e", 0, 0, 0.3558]], "relaxed_in": "r²SCAN", "starting_structure": "a calculated one from the Alexandria database"}, "values": {"sites": {"Ir": {"isomer_shift_mm_per_s": -0.66, "quadrupole_splitting_mm_per_s": 0.31, "Vzz_1e21_V_per_m2": 2.01, "asymmetry": 0, "Vzz_axis": "along c"}}}, "ground_state": {"method": "r²SCAN", "program": "dft", "energy_above_hull_meV_per_atom": 0, "magnetic_order": "none"}, "notes_on_the_results": {"notes": ["The parameters are for atoms at rest. Velocities are for the γ ray of 73 keV. The splitting has the sign of eQVzz, for the ground level's tabulated quadrupole moment Q of +751 mb (Stone, IAEA, INDC(NDS)-0833, 2021).", "By Löwdin's projections in the DFT code, Ir's d orbitals hold 8.05 electrons, and dxy + dx²−y² − (dxz + dyz)/2 − dz² is −0.14, with z along the axis of Vzz. These counts move charge from anions to cations, so they compare only between sites with like neighbours, and to about 0.03 electron. A positive imbalance makes Vzz more positive, but uneven p orbitals, which aren't counted, often outweigh it.", "The isomer shift is against Ir metal, from the density at the nucleus by a straight line that is fitted to the measured shifts of 7 sites. So few sites make the known error itself unsure, and five of them are complex ions, which we calculated in salts of our own choice."]}, "run_times": {"this_property": ["r²SCAN single point with electric field gradients (5 atoms, 4,000 k-points): 68 s on 4 vCPUs (Intel Xeon).", "r²SCAN single point with electric field gradients on a coarser k-mesh as a check (5 atoms, 1,728 k-points): 40 s on 4 vCPUs (Intel Xeon).", "r²SCAN single point (5 atoms, 800 k-points): 25 s on 4 vCPUs (AMD EPYC).", "Together these used 8.9 vCPU-minutes."]}}